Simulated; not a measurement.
{"material": "P-3m1 La₂O₃(0001) on I4₁/amd Mo₂N(101)", "what": "A dielectric film's permittivity, and the inverse capacitance of its ideal interface, calculated in r²SCAN+rVV10", "check_against_measurements": "The interface capacitance from this method failed its check against measurements, so it is only an ideal, abrupt interface's and shouldn't be taken for a real device's. On six measured capacitors it did worse than guessing, being about 60 m²/F too low for two of amorphous Al₂O₃, for which sapphire stood in, and from 7 too low to 9 too high for the others. The permittivities were far better than guessing, but also missed the bars that were set beforehand: the static one through a few crystals with soft modes, and the electronic one narrowly.", "cell": {"method": "Both lattices are from r²SCAN+rVV10 in VASP, and the electrode is strained to fit the film. This is the pair's smallest fit, whose faces needn't be those that would grow. The learned potential PET-MAD, with D3's dispersion, relaxed 48 placings and chose the endings and how the two lie. r²SCAN+rVV10 in our DFT code then relaxed the stack to 0.01 eV/Å, within any symmetry that it nearly had, and with the electrode's last 3 Å held where that potential left it. The DFT runs have no spin. It wasn't searched for unstable modes, and nothing tests whether the two would react.", "film": {"bulk_lattice_lengths_A": [3.924, 3.924, 6.077], "atoms": 120, "thickness_between_outer_atoms_A": 22.9, "plane_at_the_interface_before_relaxing": "6 O"}, "electrode": {"bulk_lattice_lengths_A": [4.255, 4.255, 7.913], "atoms": 72, "thickness_between_outer_atoms_A": 10.1, "plane_at_the_interface_before_relaxing": "4 Mo", "strain_in_the_plane": "+4.5% and +0.1%"}, "shortest_distance_across": "1.96 Å, from the electrode's Mo to the film's O"}, "definitions": "The permittivity is along the film's normal. For a film of thickness t, 1/C per area is t/(ε ε₀) plus this one interface's inverse capacitance, and a capacitor's other interface adds its own. t counts from where the film would begin if all its atoms had the density of its middle, and each Å by which that plane is moved into the film adds 11.29/ε m²/F. A negative value only means that the film acts thinner than t. The added oxide thickness is the same quantity in Å of SiO₂. The electrode's imperfect screening is included. A small part of that, the Fermi level's rise within its bands, was worked out from its levels outside the program. Here t counts from 0.77 Å above the electrode's highest atom. Our DFT code's own output counts t from the input's dielectric_boundary, midway between the two sides, and lacks that small part, so it prints another value.", "with_relaxed_ions": {"method": "r²SCAN+rVV10, on 4×3 k-points with 0.15 eV of Gaussian smearing. A charged sheet over the film draws in 3×10¹² electrons per cm², and the values come from a straight line through the potential's change in the film. The ions relax in its field, at 0 K, with the film free along its normal and in shear but clamped in its plane. Constant forces cancel those that the first relaxation left.", "program": "Our DFT code (PAW, 500 eV)", "known_error": "The permittivity was a median of 4% from measurements at room temperature, on 39 crystals, but four of the five measured above 30 came out 18 to 110% too high. The inverse capacitance failed its check, and in trials on about 40 stacks a thicker film, a tighter relaxation or an electrode's finer k-mesh moved it by up to 0.8 m²/F, but for one that then fell into another structure.", "warnings": ["Some of these results are doubtful; see the notes after them."], "errors_from_the_lines_bend_and_any_leak_alone": {"permittivity": 0.3, "inverse_capacitance_m2_per_F": 0.06}, "static_permittivity": 25.2, "inverse_interface_capacitance_m2_per_F": 0.0, "added_oxide_thickness_A": 0.0, "notes_on_the_results": {"warnings": ["The gate stack's results may be inaccurate because the permittivity varies by 1.2% near the middle of the film. Use a thicker film of one material."]}}, "with_frozen_ions": {"method": "r²SCAN+rVV10, on 4×3 k-points with 0.15 eV of Gaussian smearing. A charged sheet over the film draws in 3×10¹² electrons per cm², and the values come from a straight line through the potential's change in the film. The ions are frozen.", "program": "Our DFT code (PAW, 500 eV)", "known_error": "The permittivity was 5% too high on average, against 36 measured crystals. This inverse capacitance wasn't compared with measurements. A k-mesh twice as fine moved it by up to 0.3 m²/F on ten electrodes. VASP repeated it within 0.5 on five of the six stacks that had a value in both codes.", "errors_from_the_lines_bend_and_any_leak_alone": {"permittivity": 0.02, "inverse_capacitance_m2_per_F": 0.1}, "electronic_permittivity": 4.42, "inverse_interface_capacitance_m2_per_F": -1.2, "added_oxide_thickness_A": -0.4}, "bulk_crystal": {"method": "The dielectric response of the film's bulk crystal in r²SCAN+rVV10, along the film's normal, at 0 K and in a fixed cell", "program": "our DFT code", "known_error": "Against measurements, the electronic value was 5% too high on average (41 crystals). The static one was a median of 5% off (43), but up to 60% too high where a mode is soft, and over three times too high in rutile.", "pressure_at_this_lattice_GPa": 0.3, "static_permittivity": 24.9, "electronic_permittivity": 4.42}, "structure": {"about": "As relaxed above. The first 120 atoms are the film's.", "cell_in_the_plane_A": [[-7.848, 0.0], [1.962, -10.195]], "symbols": "O La O La O O La O La O O La O La O O La O La O O La O La O O La O La O O La O La O O La O La O O La O La O O La O La O O La O La O O La O La O O La O La O O La O La O O La O La O O La O La O O La O La O O La O La O O La O La O O La O La O O La O La O O La O La O O La O La O O La O La O Mo N N Mo Mo Mo Mo N N Mo Mo Mo Mo N N Mo Mo Mo Mo N N Mo Mo Mo Mo N N Mo Mo Mo Mo N N Mo Mo Mo Mo N N Mo Mo Mo Mo N N Mo Mo Mo Mo N N Mo Mo Mo Mo N N Mo Mo Mo Mo N N Mo Mo Mo Mo N N Mo Mo Mo", "positions_A": "-3.89 -4.52 40.28; -1.93 -5.65 39.67; -3.89 -6.78 38.16; -3.89 -4.52 36.68; -1.93 -5.65 36.01; -3.89 -4.52 34.23; -1.93 -5.66 33.57; -3.89 -6.79 32.08; -3.89 -4.52 30.60; -1.93 -5.66 29.94; -3.89 -4.52 28.17; -1.93 -5.65 27.49; -3.91 -6.76 25.98; -3.93 -4.54 24.47; -1.97 -5.65 23.80; -3.97 -4.56 21.92; -1.96 -5.70 21.38; -4.16 -6.88 19.81; -4.47 -4.92 18.46; -2.20 -5.21 17.98; -5.85 -1.12 40.27; -3.89 -2.25 39.67; -5.85 -3.39 38.16; -5.85 -1.12 36.68; -3.89 -2.26 36.02; -5.85 -1.12 34.23; -3.89 -2.25 33.57; -5.86 -3.38 32.08; -5.85 -1.12 30.59; -3.89 -2.25 29.93; -5.85 -1.13 28.15; -3.90 -2.27 27.49; -5.82 -3.41 26.01; -5.79 -1.12 24.48; -3.83 -2.29 23.85; -5.73 -1.11 21.97; -3.70 -2.25 21.42; -6.00 -3.43 19.69; -5.44 -1.29 18.44; -3.73 -2.80 17.67; 0.04 -4.52 40.27; -5.85 -5.65 39.67; 0.03 -6.78 38.16; 0.03 -4.52 36.68; -5.85 -5.65 36.01; 0.03 -4.52 34.23; -5.85 -5.65 33.57; 0.03 -6.79 32.09; 0.03 -4.52 30.60; -5.86 -5.65 29.94; 0.03 -4.51 28.16; -5.86 -5.64 27.49; 0.00 -6.75 26.00; -0.01 -4.51 24.50; -5.90 -5.65 23.82; -0.03 -4.50 22.05; -5.99 -5.72 21.42; -0.26 -6.88 20.06; -0.19 -4.11 18.34; -6.62 -6.07 17.85; -1.93 -1.12 40.27; 0.04 -2.25 39.67; -1.93 -3.39 38.16; -1.93 -1.12 36.68; 0.03 -2.25 36.02; -1.93 -1.12 34.24; 0.03 -2.25 33.57; -1.93 -3.38 32.08; -1.93 -1.12 30.58; 0.03 -2.25 29.93; -1.93 -1.12 28.13; 0.04 -2.25 27.49; -1.91 -3.43 26.00; -1.89 -1.10 24.56; 0.10 -2.24 23.88; -1.85 -1.08 22.20; 0.07 -2.18 21.41; -1.66 -2.98 19.93; -2.06 -1.13 18.16; 0.22 -1.75 17.78; -1.93 -7.92 40.27; 0.04 -9.05 39.66; -1.93 -10.19 38.16; -1.93 -7.92 36.68; 0.03 -9.05 36.02; -1.93 -7.92 34.24; 0.03 -9.05 33.58; -3.89 0.01 32.08; -1.94 -7.92 30.59; 0.02 -9.05 29.92; -1.95 -7.92 28.14; 0.02 -9.04 27.49; -3.93 0.00 25.99; -1.97 -7.92 24.50; -0.01 -9.03 23.89; -2.01 -7.94 22.08; 0.00 -9.06 21.37; -3.55 -0.32 19.85; -1.46 -7.46 18.08; 0.19 -9.08 17.37; -5.85 -7.92 40.27; -3.89 -9.05 39.66; -5.85 -10.19 38.16; -5.85 -7.92 36.68; -3.89 -9.05 36.02; -5.85 -7.92 34.24; -3.89 -9.05 33.58; 0.02 0.01 32.08; -5.86 -7.92 30.59; -3.90 -9.05 29.93; -5.87 -7.91 28.14; -3.91 -9.06 27.49; 0.03 0.02 26.02; -5.89 -7.92 24.53; -3.94 -9.07 23.84; -5.91 -7.92 22.12; -3.97 -9.02 21.38; -5.81 -9.96 19.92; -5.51 -8.33 18.12; -3.23 -9.14 17.90; -4.48 -5.92 6.25; -6.18 -7.20 6.00; -5.59 -4.39 6.84; 0.61 -5.74 7.01; -6.60 -2.92 7.80; -4.93 -5.34 8.73; 0.24 -5.25 9.64; -6.01 -3.81 9.69; -4.28 -6.19 10.60; -6.11 -7.31 10.54; -5.39 -4.61 11.54; -0.20 -4.63 12.39; -6.34 -7.05 13.23; -4.72 -5.58 13.33; 0.50 -5.47 14.18; -5.72 -3.95 14.26; -4.16 -6.39 15.09; -6.62 -6.20 15.89; -5.46 -0.83 6.25; -7.17 -2.10 6.00; -4.61 -9.49 6.84; -0.37 -0.65 7.01; -5.62 -8.02 7.80; -5.91 -0.24 8.73; -0.73 -0.16 9.64; -5.03 -8.90 9.67; -5.29 -1.09 10.59; -7.11 -2.22 10.54; -4.41 -9.64 11.53; 0.70 -9.67 12.47; -7.38 -1.87 13.14; -5.76 -0.44 13.28; -0.61 -0.40 14.39; -4.92 -9.12 14.42; -5.14 -1.27 14.97; 0.33 -1.51 15.82; -1.05 -3.38 6.25; -2.75 -4.65 6.00; -2.15 -1.84 6.84; -3.80 -3.20 7.01; -3.17 -0.37 7.80; -1.50 -2.79 8.73; -4.18 -2.69 9.63; -2.58 -1.25 9.68; -0.87 -3.67 10.59; -2.70 -4.76 10.56; -1.98 -2.07 11.52; -4.65 -2.00 12.34; -3.07 -4.24 13.33; -1.28 -3.06 13.28; -3.87 -2.94 14.88; -2.39 -1.55 14.20; -0.65 -3.89 15.04; -2.84 -4.21 16.10; -0.07 -8.47 6.25; -1.77 -9.75 6.00; -1.17 -6.94 6.84; -2.82 -8.29 7.01; -2.19 -5.47 7.80; -0.52 -7.88 8.73; -3.19 -7.79 9.65; -1.59 -6.36 9.71; 0.14 -8.77 10.60; -1.70 -9.86 10.58; -0.97 -7.21 11.54; -3.60 -7.14 12.41; -1.93 -9.52 13.21; -0.34 -8.10 13.45; -3.00 -8.01 14.24; -1.45 -6.51 14.32; 0.37 -8.78 15.23; -2.87 -9.12 15.92"}, "run_times": ["structure search with the learned potential PET-MAD and D3 (192 atoms): 424 s on 16 vCPUs (Intel Xeon).", "r²SCAN+rVV10 relaxation of the stack in our DFT code (192 atoms): 1,530 s on 32 vCPUs (AMD EPYC).", "r²SCAN+rVV10 gating of the stack with frozen ions in our DFT code (192 atoms): 1,336 s on 60 vCPUs (Intel Xeon).", "r²SCAN+rVV10 gating of the stack with relaxed ions in our DFT code (192 atoms): 11,246 s on 60 vCPUs (Intel Xeon).", "r²SCAN+rVV10 dielectric response of the bulk crystal in our DFT code (5 atoms): 27 s on 16 vCPUs (AMD EPYC)."]}